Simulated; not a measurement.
{"formula": "CdZrF6", "space_group": "Fm-3m", "property": "Seebeck coefficient against doping and temperature", "of": {"carriers": "holes"}, "method": {"name": "Boltzmann equation at a constant relaxation time, on HSE06's bands with spin–orbit coupling, as our own script fitted them to its levels and r²SCAN's", "program": "The DFT code and BoltzTraP2 26.3.1", "known_error": "In our only tests with gaps over 1 eV in r²SCAN, on three oxides and TiCoSb, whose gaps reach 2.2 eV, it fell short of all 14 measured coefficients, typically by a third."}, "notes": ["BoltzTraP2 interpolated the bands from 76 k-points that symmetry leaves distinct, and misses further points near the edges by about 3 meV.", "Each mass is that of one parabolic band with as many holes and the same conductivity or Seebeck coefficient.", "While one sign of carrier conducts, the coefficient depends on how the relaxation time changes with energy, and not on its length. The second set of values has scattering in proportion to the density of states, which in doped crystals missed measurements by more, nearly always falling short, and sometimes had the wrong sign.", "Doping only moves the Fermi level in the static crystal's bands, which is crude at 10²¹ per cm³. Phonon drag and polarons are left out, and whether the crystal can be so doped or so heated isn't calculated.", "The remaining notes are on the crystal's structure and ground state.", "The gap of a halide in r²SCAN is typically 25 to 35% too narrow, by our tests."], "caution": "Some of these results are doubtful; see the notes after them.", "values": {"net_doping_per_cm3": [1e+18, 1e+19, 1e+20, 1e+21], "seebeck_coefficient_microvolt_per_K": {"300 K": [748, 550, 352, 157], "600 K": [805, 606, 408, 209], "900 K": [832, 633, 434, 235]}, "seebeck_coefficient_with_scattering_by_density_of_states_microvolt_per_K": {"300 K": [706, 509, 317, 148], "600 K": [795, 596, 399, 205], "900 K": [826, 628, 429, 231]}, "conductivity_over_relaxation_time_1e18_per_ohm_m_s": {"300 K": [0.023, 0.23, 2.3, 23], "600 K": [0.022, 0.22, 2.2, 21], "900 K": [0.02, 0.2, 2.0, 19]}, "fermi_level_below_the_valence_band_top_eV": {"300 K": [-0.16, -0.1, -0.03, 0.04], "600 K": [-0.37, -0.25, -0.13, 0.01], "900 K": [-0.59, -0.41, -0.23, -0.04]}, "conductivity_mass_in_electron_masses": {"300 K": [1.2, 1.2, 1.2, 1.2], "600 K": [1.3, 1.3, 1.3, 1.3], "900 K": [1.4, 1.4, 1.4, 1.4]}, "seebeck_mass_in_electron_masses": {"300 K": [7.2, 7.2, 7.1, 6.5], "600 K": [5.6, 5.6, 5.5, 5.2], "900 K": [4.6, 4.6, 4.5, 4.3]}, "highest_power_factor_over_relaxation_time_1e10_W_per_m_K2_s": {"300 K": 56, "600 K": 93, "900 K": 110}, "doping_at_that_power_factor_per_cm3": {"300 K": 9e+20, "600 K": 1e+21, "900 K": 1e+21}, "seebeck_coefficient_at_that_power_factor_microvolt_per_K": {"300 K": 169, "600 K": 209, "900 K": 235}, "gap_of_these_bands_eV": 8.16}, "structure": {"cell": {"a": 8.463}, "sites": [["Cd", "4a", 0, 0, 0], ["Zr", "4b", 0.5, 0.5, 0.5], ["F", "24e", 0.2621, 0, 0]], "relaxed_in": "r²SCAN", "starting_structure": "a calculated one from the Open Quantum Materials Database"}, "ground_state": {"method": "r²SCAN", "program": "dft", "energy_above_hull_meV_per_atom": 37, "magnetic_order": "none"}, "notes_on_the_results": {"notes": ["The bands are r²SCAN's, corrected by a fit to HSE06's own levels at 52 k-points. Near the edges the fit misses a point that is left out of it by about 4 meV, on average.", "The bands have a gap of 8.16 eV, against a gap of 6.81 eV in r²SCAN with spin–orbit coupling.", "Within 0.3 eV of their top, the valence bands have maxima at L (4 valleys) and at L (4 valleys, 0.05 eV lower). Valleys with a barrier of under 15 meV between them count as one.", "The highest power factor is sought among the dopings of 10¹⁷ to 10²¹ per cm³ that give the coefficient the carriers' own sign, and leave the Fermi level within 0.5 eV of the gap. At 600 and 900 K it is still rising at one of those limits."]}, "run_times": {"this_property": ["r²SCAN+SOC single point with band energies, 4 runs (8 atoms, 4×4×4 k-mesh): from 10 s (bands at 4 k-points) to 20 s (bands at 16 k-points) on 4 vCPUs (Intel Xeon), summing to 60 s.", "r²SCAN+SOC single point with band energies (8 atoms, 4×4×4 k-mesh, bands at 98 k-points): 31 s on 16 vCPUs (Intel Xeon).", "Gaussian-process model of a hybrid's correction to the bands, 3 runs: 1 to 2 s each on 4 vCPUs (AMD EPYC), summing to 4 s.", "HSE06+SOC single point with band energies, 2 runs (8 atoms, 3×3×3 k-mesh, light settings): 55 s (bands at 20 k-points) and 94 s (bands at 28 k-points) on 16 vCPUs (Intel Xeon).", "BoltzTraP2, band interpolation and Boltzmann transport (8 atoms, 14 bands, 76 irreducible k-points): 6 s on 4 vCPUs (AMD EPYC).", "BoltzTraP2, band interpolation and search for valleys (8 atoms, 14 bands, 76 irreducible k-points): 3 s on 4 vCPUs (AMD EPYC).", "Together these used 53 vCPU-minutes."]}}